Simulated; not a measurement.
{"formula": "Dy2O3", "space_group": "Ia-3", "property": "the gap and the moments in a hybrid functional", "method": {"name": "a hybrid functional, starting from the crystal as relaxed in r²SCAN", "program": "dft", "settings": {"hybrid": "r2SCAN0"}, "run_in": "r²SCAN0", "as_run": ["The DFT code calculated the crystal as relaxed in r²SCAN, with no atom moved, in r²SCAN0, which has 25% exact exchange at every range, with the rest of exchange and correlation from r²SCAN."], "in_general": "Bands and any moments are made self-consistent in the hybrid from the ground state's magnetic order, with atoms held and without spin–orbit coupling. The less a crystal screens, the more exact exchange it needs. In our tests against 125 nonmagnetic solids' measured gaps, HSE06 was mostly nearer where PBE0 gave under 5 eV, which averaged 0.5 too wide. PBE0 was nearer above. Beyond 6.5 eV both fell short. The DFT code gives the levels and the moments, and our own scripts find the band edges among them.", "caveats": ["The 4f electrons of Dy are held in the core, so these bands lack their levels, some of which may really lie inside a gap.", "Our PAW files hold the 4f electrons of Dy in the core, as those of a trivalent ion, so its 4f moments and levels are left out unless a method treats that shell by name."]}, "notes": ["The DFT code calculated the crystal as relaxed in r²SCAN, with no atom moved, in r²SCAN0, which has 25% exact exchange at every range, with the rest of exchange and correlation from r²SCAN.", "The 4f electrons of Dy are held in the core, so these bands lack their levels, some of which may really lie inside a gap."], "values": {"band_gap_by_r²SCAN0_in_eV": 6.51}, "structure": {"cell": {"a": 10.598}, "sites": [["Dy", "8a", 0, 0, 0], ["Dy", "24d", 0.2825, 0, 0.25], ["O", "48e", 0.0986, 0.141, 0.6295]], "relaxed_in": "r²SCAN", "starting_structure": "a calculated one from the Materials Project"}, "notes_on_the_results": {"notes": ["Band gap (r²SCAN0): 6.51 eV, indirect, from a point near k = (0.5, 0, 0) to Γ. At their nearest, the two edges' k-points lie 0.30 Å⁻¹ apart. The least direct gap is 6.54 eV, at Γ. r²SCAN's own gap is 4.50 eV, and its least direct gap is 4.52 eV. Here k is in the reciprocal axes of the conventional cell."]}, "run_times": {"this_calculation": ["r²SCAN0 single point with band energies (40 atoms, 2×2×2 k-mesh, bands at 2 k-points): 2.1 min on 16 vCPUs (AMD EPYC)."]}}